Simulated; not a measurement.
{"formula": "Ag3(CO3)2", "space_group": "P-1", "property": "lattice thermal conductivity", "of": {"temperature_K": 300}, "method": {"name": "the phonons' Boltzmann equation with three-phonon, four-phonon and isotope scattering but none by spins, and wave-like tunnelling between branches, on forces from r²SCAN+rVV10", "program": "The DFT code, phono3py 4.13 and FourPhonon 1.3, with our own scripts for the force constants", "known_error": "In our test of r²SCAN near 300 K on 7 crystals with such strongly damped phonons, it was typically a factor of 1.4 from the measured value, and mostly too low. None of those was a metal or a magnet, or held hydrogen."}, "notes": ["The crystal is taken as perfectly ordered, and any mixing of its elements on one kind of site, as in a solid solution, would usually lower the conductivity, and greatly if their masses differ widely.", "The conductivity is a mean over directions, for the perfect lattice as it is at 0 K, whether or not that survives to this temperature.", "The force constants were fitted to the forces in 70 randomly displaced supercells, without the long-range forces of Born charges, for which the crystal's gap in r²SCAN+rVV10 is too narrow.", "The forces are those of the antiferromagnetic state that was calculated, at 0 K. Heat that the spins carry is left out, and so is their scattering of phonons. That scattering would lower the lattice's part, above all where the spins are disordered. In our test at 300 K, MnF₂, MnO and MnTe, and NiO and Fe₂O₃ with a U, came out at 0.7 to 1.4 times their measured conductivities, but Cr₂O₃ at 3.4 times.", "The strongest bonds set the cubic forces' share, which says little of a loosely held atom.", "The carriers' medians are weighted by the heat that each mode carries, and that of the free path needn't be the product of the other two. These medians follow whichever modes still carry the heat, so more scattering can raise them.", "The carriers' speed along a direction is only its part that way, and the figures that name no direction are of the mean.", "Branches are counted from the lowest at each wavevector.", "The phonons' mesh has 825 wavevectors, and a listed mode's share of the heat is that of all its equivalent wavevectors together. The modes nearest Γ also stand for the longer waves that the mesh misses, so their shares, and those of the lowest frequencies, depend on the mesh. The four-phonon rates are sampled at random, so the lifetime and share of a mode that is scattered mostly that way can be far off.", "Tunnelling between branches is in the conductivity, and is left out of the shares of the heat and of the medians.", "An element's sites are numbered in the order in which the structure lists them.", "The heat capacity and the diffusivity too are the vibrations' alone.", "Wavevectors q are in the reciprocal axes of the conventional cell.", "The remaining notes are on the crystal's structure and ground state.", "r²SCAN+rVV10 can choose the wrong magnetic order, or give one to a crystal that really has none."], "caution": "Some of these results are doubtful; see the notes after them.", "values": {"conductivity_W_per_m_K": 1.4, "conductivity_by_axis_W_per_m_K": {"a": 1.1, "b": 1.0, "c": 2.1}, "principal_conductivities_W_per_m_K": [0.76, 1.2, 2.2], "isotopically_pure_conductivity_W_per_m_K": 1.4, "conductivity_in_100_nm_grains_W_per_m_K": 1.3, "conductivity_by_axis_within_one_100_nm_grain_W_per_m_K": {"a": 0.97, "b": 0.89, "c": 1.9}, "frequency_below_which_heat_is_carried_in_100_nm_grains_cm-1": {"50%": 45, "90%": 179}, "percent_of_heat_by_the_lowest_three_branches_in_100_nm_grains": 51, "lattice_thermal_diffusivity_mm2_per_s": 0.62, "isochoric_heat_capacity_MJ_per_m3_K": 2.25, "heat_carriers": {"median_free_path_nm": 5.0, "median_speed_km_per_s": 1.8, "median_lifetime_ps": 3.3, "percent_of_heat_capacity_that_carries_half_the_heat": 2.4}, "heat_carriers_along_the_best_direction": {"median_speed_km_per_s": 1.7, "median_lifetime_ps": 3.3, "percent_of_heat_capacity_that_carries_half_the_heat": 1.2}, "heat_carriers_along_the_worst_direction": {"median_speed_km_per_s": 1.0, "median_lifetime_ps": 4.0, "percent_of_heat_capacity_that_carries_half_the_heat": 0.93}, "frequency_below_which_heat_is_carried_cm-1": {"50%": 41, "90%": 158}, "percent_of_heat_by_frequency_cm-1": {"0 to 25": 26, "25 to 50": 35, "50 to 75": 13, "75 to 100": 4, "100 to 125": 6, "125 to 150": 4, "150 to 175": 2, "175 to 200": 1, "200 to 225": 2, "225 to 250": 2, "over 250": 4}, "percent_of_heat_by_branch": {"1": 20, "2": 22, "3": 12, "4": 15, "5": 5, "6": 5, "7 to 33": 22}, "modes_that_carry_the_most_heat": [{"branch": 1, "at": "q = (1/15, 0, 0)", "equivalent_wavevectors": 2, "frequency_cm-1": 9, "speed_km_per_s": 2.4, "lifetime_ps": 42, "percent_of_heat": 3.0}, {"branch": 4, "at": "q = (0, 0, 1/5)", "equivalent_wavevectors": 2, "frequency_cm-1": 39, "speed_km_per_s": 4.8, "lifetime_ps": 8.3, "percent_of_heat": 2.5}, {"branch": 3, "at": "q = (0, 1/11, 0)", "equivalent_wavevectors": 2, "frequency_cm-1": 24, "speed_km_per_s": 4.2, "lifetime_ps": 10, "percent_of_heat": 2.1}, {"branch": 2, "at": "q = (0, 0, 1/5)", "equivalent_wavevectors": 2, "frequency_cm-1": 17, "speed_km_per_s": 2.3, "lifetime_ps": 24, "percent_of_heat": 1.7}, {"branch": 2, "at": "q = (0, 1/11, 0)", "equivalent_wavevectors": 2, "frequency_cm-1": 13, "speed_km_per_s": 1.8, "lifetime_ps": 37, "percent_of_heat": 1.5}, {"branch": 3, "at": "q = (1/15, 0, 0)", "equivalent_wavevectors": 2, "frequency_cm-1": 21, "speed_km_per_s": 3.1, "lifetime_ps": 11, "percent_of_heat": 1.4}, {"branch": 4, "at": "q = (0, 1/11, −1/5)", "equivalent_wavevectors": 2, "frequency_cm-1": 37, "speed_km_per_s": 4.0, "lifetime_ps": 7.4, "percent_of_heat": 1.3}, {"branch": 2, "at": "q = (1/15, −1/11, 0)", "equivalent_wavevectors": 2, "frequency_cm-1": 13, "speed_km_per_s": 2.7, "lifetime_ps": 16, "percent_of_heat": 1.2}], "heat_capacity_weighted_anharmonic_linewidth_percent_of_frequency": 7.5, "that_linewidth_without_four_phonon_scattering_percent": 4.2, "cubic_forces_at_classical_thermal_displacements_percent_of_harmonic": 15, "four_phonon_percent_of_heat_carrying_phonons_scattering": 28, "tunnelling_percent_of_conductivity": 23}, "structure": {"cell": {"a": 3.223, "b": 4.593, "c": 9.39, "alpha": 92.77, "beta": 92.88, "gamma": 91.78}, "sites": [["Ag", "1a", 0, 0, 0], ["Ag", "2i", 0.2348, 0.2025, 0.5798], ["C", "2i", 0.2039, 0.2629, 0.2465], ["O", "2i", 0.0063, 0.01, 0.2386], ["O", "2i", 0.293, 0.3714, 0.1301], ["O", "2i", 0.3039, 0.3918, 0.3683]], "relaxed_in": "r²SCAN+rVV10", "starting_structure": "a calculated one from the Alexandria database"}, "ground_state": {"method": "r²SCAN+rVV10", "program": "dft", "energy_above_hull_meV_per_atom": 25, "magnetic_order": "antiferromagnetic"}, "notes_on_the_results": {"notes": ["The direction of the lowest principal value lies 39° from b.", "The conductivity would be 38% higher without four-phonon scattering, and 1% lower in the relaxation-time approximation.", "Our own correction for the longest sound waves, which phono3py's mesh samples poorly, gives 8% of the conductivity.", "The grains' walls are taken to scatter every phonon. The conductivity in grains includes 0.32 W/(m K) of tunnelling, which was calculated again with the walls' scattering added to the modes' widths. The values by axis within one grain include tunnelling.", "Tunnelling isn't calculated again for the mean values without four-phonon scattering and with one isotope of each element, but is held at 0.32 W/(m K).", "By the fitted force constants, the lowest optical mode at Γ is 35 cm⁻¹, moving the atoms mostly along a, with 94% of its kinetic energy on Ag (60% on Ag1 and 34% on Ag2); and the lowest mode of the waves that double the cell, at q = (0, 0, 1/2), is 10 cm⁻¹, with 74% of its kinetic energy on Ag (74% on Ag2) and 21% on O (12% on O3). Under 40 cm⁻¹ the fit can be off by tens of cm⁻¹, and can hide a weak instability. A mode can be low because its atoms are heavy, so these shares needn't show which atom is held most loosely.", "At 300 K its phonons are strongly damped. Heat then also shifts their frequencies, which is left out, and can change the value by a third or more.", "The widths and the four-phonon share may be too high, and the conductivity too low, since the crystal has stiff bonds, with phonons up to 1498 cm⁻¹, and where such bonds swing, as in a molecular ion, this method can overstate four-phonon scattering.", "In its harmonic spectrum, by frozen waves, a mode at Γ or on the zone's boundary is too soft, beside the calculation's noise, to be sure of its frequency or that it's real.", "The remaining notes are on the crystal's structure and ground state.", "The crystal's relaxation began in space group C2/m with 11 atoms in the primitive cell, and didn't keep that symmetry.", "Against the structure on which the magnetic orders were first compared, the lowest one's relaxation strains the crystal by up to 24.7% and shifts atoms by up to 0.90 Å.", "In r²SCAN+rVV10, a gap as narrow as this crystal's is often half the real one, or less."]}, "run_times": {"this_property": ["Drawing of randomly displaced supercells: 2 s on 4 vCPUs (AMD EPYC).", "r²SCAN+rVV10 single point, 74 runs (spin-polarised): from 42 s (66 atoms, 24 k-points) to 4.9 min (110 atoms, 48 k-points) on 16 vCPUs, summing to 2.0 h.", "phono3py and FourPhonon, phonon Boltzmann transport with three-phonon scattering and randomly sampled four-phonon processes, after a fit of force constants to given forces (11 atoms, 825 three-phonon q-points): 6.5 min on 16 vCPUs (AMD EPYC).", "Together these used 33 vCPU-hours."]}}